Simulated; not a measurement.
{"material": "P6/mmm LaCu₂(10-11) on I4/mmm In(101)", "family": "joints between two conductors", "design": {"substrate": "In", "film": "LaCu2", "fit": 1}, "method": "One abrupt interface between two stoichiometric slabs in vacuum, at 0 K, with the film strained to the substrate. Indices are on the axes of each space group's standard setting. Each crystal was relaxed beforehand in r²SCAN+rVV10 in VASP. The learned potential PET-MAD ranked its faces and endings, and with D3 chose the arrangement, and but for magnetic metals and some other magnets set the film's thinning and inner displacements and each slab's far face, which DFT holds as they are. r²SCAN+rVV10 in our DFT code (PAW, 480 eV, dipole correction) relaxed up to 6 Å on each side of the interface, and the same atoms of each slab alone, for up to three pairs of endings. The values are those of the pair with the highest work of separation less the cost of its two cuts, which is the potential's less what the bare slabs gain in DFT.", "check_against_measurements": {"summary": "The works were compared with published values for 30 pairs. The 6 pairs of solid elements, whose values rest on estimated surface energies, were 0.27 J/m² off (root mean square), but the 24 of a metal on a carbide, nitride or boride, mostly measured as liquid drops and then raised by 28% (the median by which the solid metals' calculated surface energies exceed their liquids' measured surface tensions), were 1.3 J/m² too high on average, and their differences hardly beat predicting none (1.15 against 1.26 J/m²). The work functions of 41 faces, nearly all of elements, were 0.31 eV off, and 0.11 eV too low on average. Works between other compounds, and the distance, are unchecked. About a fifth of the library was added after this comparison: most of its magnets, ordered alloys and semimetals, every crystal of over 24 atoms, and those with Pr, Nd or a noble gas.", "properties": {"work of separation": {"bar": "missed, with an error in a change of 1.18 J/m², against a bar of 0.45 and 1.44 for predicting no change", "least_change_taken_as_resolved": "1.45 J/m²"}, "contact potential": {"bar": "missed, with an error in a change of 0.41 eV, against a bar of 0.30 and 0.82 for predicting no change", "least_change_taken_as_resolved": "0.45 eV"}}}, "warnings": ["Nothing tests how far the two crystals would react in time, or whether this interface could be grown. Other faces, endings or oxygen contents can give very different values."], "caution": "Some of these results are doubtful; see the notes after them.", "substrate": {"formula": "In", "space_group": "I4/mmm", "face": "(101)", "cells_in_the_ending": 1, "outer_planes_before_relaxing": "In, In at 2.7 Å", "bare_work_function_eV": 3.99}, "film": {"formula": "LaCu2", "space_group": "P6/mmm", "face": "(10-11)", "cells_in_the_ending": 1, "outer_planes_before_relaxing": "Cu, La at 0.4 Å, Cu at 0.9 Å, Cu at 2.7 Å", "on_the_relaxed_bare_face": "each element's outermost atom lies at a depth of 0.0 Å for Cu and 0.3 Å for La", "note": "The lattice lengths are the unstrained crystal's, and the bare levels the strained film's.", "bare_work_function_eV": 3.09}, "fit": "2 cells of LaCu₂(10-11) on 5 of In(101), with [11-2-3] along [10-1], in 47.7 Å² and 55 atoms; the film is strained by +4.8% and −0.7% in the plane and −2.6% along its normal", "values": {"work_of_separation_J_per_m2": 1.9, "shortest_distance_across_A": 2.59, "contact_potential_eV": -0.9}, "standard_errors": {}, "definitions": {"work_of_separation_J_per_m2": "The energy to part the interface into two relaxed slabs, with the film still strained.", "shortest_distance_across_A": "The shortest distance between an atom of the substrate and one of the film.", "contact_potential_eV": "The film's work function less the substrate's, on the bare faces that join."}, "search": ["the learned potential PET-MAD, with D3's dispersion, relaxed 32 placings, and has a work of separation of 1.91 J/m² for this one", "LaCu₂ ends, before relaxing and in one cell of its face, in Cu, La at 0.4 Å, Cu at 0.9 Å, Cu at 2.7 Å"], "other_endings": [], "bonding": "shortest distance across 2.59 Å (Cu–In, the film's atom first); contacts within 1.17 times their covalent radii and 0.7 Å of both atoms' shortest: Cu–In 16.8 per nm² at 2.59–2.81 Å, La–In 4.2 per nm² at 3.75–4.00 Å", "structure": {"cell_A": [[0.0, 5.764, 0.0], [-8.267, 2.882, 0.0], [0.0, 0.0, 38.4]], "symbols": "In In In In In In In In In In In In In In In In In In In In In In In In In Cu La Cu Cu La Cu Cu La Cu Cu La Cu Cu La Cu Cu La Cu Cu La Cu Cu La Cu Cu La Cu Cu La Cu", "substrate_atoms": 25, "positions_from_the_learned_potential_A": [[-4.96, 6.81, 7.27], [-3.31, 5.83, 9.98], [-3.31, 1.97, 12.61], [-5.45, 6.75, 16.8], [-7.0, 4.92, 18.67], [-3.31, 3.93, 7.27], [-1.65, 2.95, 9.98], [-1.65, 4.85, 12.61], [-3.98, 3.47, 15.15], [-4.12, 3.48, 18.07], [-1.65, 1.05, 7.27], [-8.27, 2.95, 9.98], [-0.0, 1.97, 12.61], [-2.71, 6.21, 15.36], [-2.92, 6.28, 18.68], [-0.0, 3.93, 7.27], [-6.61, 5.83, 9.98], [-6.61, 7.73, 12.61], [-8.18, 7.21, 15.07], [-1.34, 2.5, 17.02], [-6.61, 3.93, 7.27], [-4.96, 2.95, 9.98], [-4.96, 4.85, 12.61], [-6.97, 4.27, 15.48], [-8.23, 7.93, 17.98], [-6.96, 4.91, 31.13], [-5.72, 7.7, 30.93], [-4.58, 4.78, 30.5], [-3.81, 2.98, 28.9], [-6.79, 4.4, 28.32], [-5.59, 7.23, 28.0], [-4.91, 5.61, 26.23], [-7.87, 7.01, 25.8], [-6.68, 4.09, 25.36], [-6.03, 2.51, 23.55], [-4.82, 5.31, 23.29], [-7.79, 6.71, 22.72], [-7.01, 4.86, 21.26], [-1.73, 3.46, 20.5], [-4.67, 4.83, 20.27], [-2.83, 6.35, 31.13], [-1.59, 3.38, 30.93], [-0.44, 0.46, 30.5], [-7.95, 7.31, 28.9], [-2.66, 5.84, 28.32], [-1.45, 2.91, 28.0], [-0.78, 1.28, 26.23], [-3.73, 2.68, 25.8], [-2.55, 5.53, 25.36], [-1.89, 3.95, 23.56], [-0.68, 0.98, 23.28], [-3.66, 2.41, 22.7], [-2.87, 6.31, 21.27], [-5.89, 7.76, 20.51], [-0.54, 0.53, 20.24]], "relaxed_positions_A": [[-4.96, 6.81, 7.27], [-3.31, 5.83, 9.98], [-3.31, 1.97, 12.61], [-5.43, 6.73, 16.82], [-6.99, 4.89, 18.69], [-3.31, 3.93, 7.27], [-1.65, 2.95, 9.98], [-1.65, 4.85, 12.61], [-4.07, 3.43, 15.2], [-4.1, 3.43, 18.14], [-1.65, 1.05, 7.27], [-8.27, 2.95, 9.98], [0.0, 1.97, 12.61], [-2.69, 6.17, 15.32], [-2.89, 6.23, 18.67], [0.0, 3.93, 7.27], [-6.61, 5.83, 9.98], [-6.61, 7.73, 12.61], [-8.2, 7.33, 15.11], [-1.36, 2.51, 17.02], [-6.61, 3.93, 7.27], [-4.96, 2.95, 9.98], [-4.96, 4.85, 12.61], [-7.01, 4.4, 15.44], [-8.16, 7.89, 18.06], [-6.96, 4.86, 31.25], [-5.72, 7.65, 31.04], [-4.58, 4.73, 30.62], [-3.81, 2.93, 29.02], [-6.79, 4.35, 28.43], [-5.59, 7.18, 28.11], [-4.91, 5.56, 26.35], [-7.87, 6.96, 25.91], [-6.68, 4.04, 25.48], [-6.01, 2.46, 23.7], [-4.83, 5.29, 23.35], [-7.78, 6.69, 22.86], [-7.04, 4.93, 21.28], [-1.74, 3.5, 20.62], [-4.7, 4.89, 20.28], [-2.83, 6.3, 31.25], [-1.59, 3.33, 31.04], [-0.44, 0.41, 30.62], [-7.95, 7.26, 29.02], [-2.66, 5.79, 28.43], [-1.45, 2.86, 28.11], [-0.78, 1.23, 26.35], [-3.73, 2.63, 25.91], [-2.55, 5.48, 25.48], [-1.87, 3.89, 23.7], [-0.71, 0.96, 23.33], [-3.65, 2.39, 22.84], [-2.91, 6.41, 21.26], [-5.89, 7.77, 20.65], [-0.56, 0.61, 20.25]], "largest_force_eV_per_A": 0.025}, "notes_on_the_results": {"warnings": ["The joined cell has rearranged, moving an atom of In in In by 1.6 Å, and another search could end elsewhere.", "The calculated cell of In differs in shape from its measured one by over 5%, so the fit and the strains may not be the real crystal's.", "In the joined cell, through much of the slab of In, some distances between neighbours have changed by about 0.6 Å beyond any strain, so it may no longer have the structure that is named."]}, "run_times": ["structure search with the learned potential PET-MAD and D3 (55 atoms): 147 s on 16 vCPUs (AMD EPYC).", "r²SCAN+rVV10 relaxation of a slab in our DFT code, 3 runs (25 to 55 atoms): 30 to 129 s each on 16 vCPUs (AMD EPYC, Intel Xeon).", "r²SCAN+rVV10 single point of a slab in our DFT code, 3 runs (25 to 55 atoms): 31 to 127 s each on 16 vCPUs (AMD EPYC)."]}